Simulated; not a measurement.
{"formula": "SbKr3F11", "space_group": "P-1", "property": "relaxed structure and formation energy", "method": {"name": "r²SCAN+rVV10", "program": "dft", "known_error": "On crystals of molecules or chains in our tests, it missed measured formation enthalpies by 0.07 eV per atom and volumes by 3% on average; but in 131 F-rich crystals, r²SCAN+rVV10, mostly without a U, made every volume smaller than the measured one, by 6% on average. Its competing phases and elements may have used any of our builds. Put on one zero, their energies agreed within 0.13 meV per atom in nine of ten, but about one magnetic run in fifty ended in another state."}, "notes": ["The values with spin–orbit coupling rest on a further run, with no atom moved. All the others leave it out.", "The hull is built from a list of measured and predicted phases of these elements, in the same method. Most of those were relaxed by a learned potential and then loosely by DFT, which in a few left the potential's cell as it was.", "The cohesive energy is relative to free atoms, and not to free molecules.", "Our list of phases has no other structure of this formula, so none was compared.", "In a crystal of molecules, the gap in r²SCAN+rVV10 was typically 35 to 45% narrower than by G₀W₀ in our tests."], "values": {"formation_energy_eV_per_atom": -1.087, "energy_above_hull_meV_per_atom": 0, "cohesive_energy_eV_per_atom": 1.92, "band_gap_eV": 2.05, "gap_is_direct": false, "least_direct_gap_eV": 2.07, "density_g_per_cm3": 3.96, "volume_Å3_per_atom": 16.29, "magnetic_order": "none", "formation_energy_with_spin_orbit_eV_per_atom": -1.088, "band_gap_with_spin_orbit_eV": 2.01, "least_direct_gap_with_spin_orbit_eV": 2.03, "dimensions_of_bonding": 0, "is_polar": false, "nearest_neighbours_Å": {"Kr–F": 1.81, "Sb–F": 1.89}, "neighbours": {"Sb": "6 F (2 at 1.89 and 4 at 1.90 Å) [SbF₆ octahedron]", "Kr1 and Kr2": "2 F (1 at 1.81 to 1.82 and 1 at 2.05 to 2.06 Å) (173 to 175° apart)", "Kr3": "2 F at 1.90 Å (178° apart)", "F1": "2 Kr at 2.05 and 2.06 Å (137° apart)", "F2, F3, F4, F6, F7 and F10": "1 Sb at 1.89 to 1.90 Å", "F5, F8, F9 and F11": "1 Kr at 1.81 to 1.90 Å"}, "lowest_mixture_of_other_formulas": [{"formula": "SbKrF7", "space_group": "P2_1/c", "share_of_atoms": 0.6, "formation_energy_eV_per_atom": -1.708, "structure_is_from": "the Materials Project"}, {"formula": "KrF2", "space_group": "I4/mmm", "share_of_atoms": 0.4, "formation_energy_eV_per_atom": -0.155, "structure_is_from": "the Materials Project"}], "energy_above_that_mixture_meV_per_atom": 0}, "structure": {"cell": {"a": 7.833, "b": 8.415, "c": 8.841, "alpha": 68.96, "beta": 64.07, "gamma": 83.02}, "sites": [["Sb", "2i", 0.2115, 0.3235, 0.2155], ["Kr", "2i", 0.1912, 0.3264, 0.7261], ["Kr", "2i", 0.2728, 0.8375, 0.2227], ["Kr", "2i", 0.3048, 0.8533, 0.712], ["F", "2i", 0.0142, 0.1969, 0.6888], ["F", "2i", 0.0474, 0.681, 0.6212], ["F", "2i", 0.1355, 0.2008, 0.1104], ["F", "2i", 0.1709, 0.532, 0.0604], ["F", "2i", 0.1728, 0.9224, 0.9152], ["F", "2i", 0.2452, 0.1141, 0.376], ["F", "2i", 0.2802, 0.444, 0.3265], ["F", "2i", 0.3633, 0.4399, 0.7397], ["F", "2i", 0.4408, 0.791, 0.5047], ["F", "2i", 0.4667, 0.3199, 0.0532], ["F", "2i", 0.4787, 0.1091, 0.8508]], "relaxed_in": "r²SCAN+rVV10", "before_relaxation": {"source": "a measured one from the Crystallography Open Database", "space_group": "P-1", "cell": {"a": 8.032, "b": 8.559, "c": 8.948, "alpha": 69.66, "beta": 63.75, "gamma": 82.59}, "sites": [["Sb", "2i", 0.2099, 0.3219, 0.2204], ["Kr", "2i", 0.1895, 0.3287, 0.7268], ["Kr", "2i", 0.2655, 0.8348, 0.2205], ["Kr", "2i", 0.3085, 0.8524, 0.7071], ["F", "2i", 0.0087, 0.2016, 0.7028], ["F", "2i", 0.0421, 0.6789, 0.6222], ["F", "2i", 0.1394, 0.205, 0.1139], ["F", "2i", 0.1749, 0.5242, 0.0684], ["F", "2i", 0.1819, 0.9243, 0.9055], ["F", "2i", 0.2386, 0.119, 0.3767], ["F", "2i", 0.276, 0.4394, 0.329], ["F", "2i", 0.3574, 0.4392, 0.7364], ["F", "2i", 0.4376, 0.7887, 0.5063], ["F", "2i", 0.4577, 0.3161, 0.0658], ["F", "2i", 0.496, 0.1159, 0.8444]]}}, "measured": ["Measured at 160 K: a = 8.032 Å, b = 8.559 Å, c = 8.948 Å, α = 69.66°, β = 63.75° and γ = 82.59° (Inorganic Chemistry, 2001; COD 4319844). The relaxed volume is 5.5% smaller. In the measured cell, the relaxed fractional coordinates put every atom within 0.14 Å of its measured place."], "notes_on_the_results": {"notes": ["DFT reaches this structure both by itself and after a learned potential has taken the relaxation's first steps. No distortion of lower symmetry was looked for, except any that an order of spins or orbitals brings, so the crystal may be unstable against one.", "A label such as Kr1 counts that element's sites, in the structure's order.", "Its volume ends 5% smaller than in the measured structure from which it began. The calculation leaves out thermal and zero-point expansion.", "The strongest bonds, judged by their lengths, form separate SbF₆, Kr₂F₃ and KrF₂ groups, and the shortest contact between those is F–F at 2.73 Å.", "The formation energy is relative to rhombohedral Sb, Kr atoms and F₂ molecules.", "No moments survive from a start with parallel spins.", "The band gap is indirect, from the zone-boundary point k = (0.5, −0.5, 0) to the zone-boundary point k = (0, 0.5, 0.5). The least direct gap lies at the zone-boundary point k = (0, 0.5, 0.5). Here k is in the reciprocal axes of the conventional cell."]}, "run_times": {"relaxation_and_ground_state": ["The learned potential PET-MAD, first guess at the structure, which DFT may not use (30 atoms): 12 s on 4 vCPUs (Intel Xeon).", "r²SCAN+rVV10 single point, 3 runs (30 atoms): from 9 s to 13 s (both of those: 3×3×3 k-mesh, spin-polarised) on 16 vCPUs, summing to 31 s.", "r²SCAN+rVV10 relaxation, 4 runs (30 atoms): from 12 s (18 k-points, 6 steps) to 25 s (100 k-points, 2 steps) on 16 vCPUs (AMD EPYC), summing to 67 s.", "r²SCAN+rVV10 single point with band energies, 2 runs (30 atoms, 3×3×3 k-mesh): 11 s (bands at 38 k-points) and 22 s (bands at 125 k-points) on 16 vCPUs (AMD EPYC).", "r²SCAN+rVV10+SOC single point with band energies (30 atoms, 18 k-points, bands at 12 k-points): 20 s on 16 vCPUs (AMD EPYC).", "Together these used 41 vCPU-minutes."]}}